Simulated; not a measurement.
{"material": "amorphous Sc₀.₇Ba₀.₃O₀.₈₂N₀.₃₅ on AlGaAs₂", "family": "amorphous insulators on silicon, germanium and other cubic channels", "design": {"channel": "AlGaAs2", "host": "Sc", "guest": "Ba", "share": 0.3, "nitrogen": 0.3}, "what": "band alignment of amorphous Sc₀.₇Ba₀.₃O₀.₈₂N₀.₃₅ and AlGaAs₂(001), as the mean of 10 stacks", "method": "A stack is periodic, with two abrupt interfaces on AlGaAs₂(001), and has no native oxide, interlayer or hydrogen. No fixed charge is added. Both of the channel's faces end in Al and Ga. The insulator has just enough extra anions to take the electrons of the faces' cut bonds. The channel is an unstrained, ordered cell of eight atoms, and not a random alloy. The insulator was melted and quenched between the faces by the learned potential PET-MAD, with every mass set to 25 u, under restraints that keep the channel whole, its back bonds free of anions, the anions apart and the film unpolarised. Then r²SCAN relaxed it for up to about eight steps at one k-point, with the channel's inner planes held, and lined up the two sides by the potentials at their atoms. The insulator's edges are medians over 6 cells of the glass alone, which PET-MAD quenched and r²SCAN relaxed. They are from PBE0 with 1/ε∞ of exact exchange, in one snapshot of PET-MAD's zero-point and 300 K vibrations. The channel's edges are HSE06's at r²SCAN's lattice, with the valence edge raised as spin–orbit coupling raises r²SCAN's. The code is our DFT code, but for the channel's lattice and spin–orbit shift and the glass's ε∞, which are VASP's. VASP is version 6.6.1, in our patched build r9 for the channel, and our patched build r10 for the permittivity. Stacks and cells of the glass are tested by their structures, with limits of our own, and those that fail are left out of the means. A stack fails if no chain of bonds leads through its insulator, if it holds a molecule of N₂, or if it partly crystallised. A cell of the glass fails for either of the last two reasons, and also counts as partly crystallised if neighbouring cations' bond-order vectors q₆ overlap by over 0.5 on average. One with a bond between two anions is also run in r²SCAN on 2×2×2 k-points, and fails unless it has a gap of at least 0.5 eV there. Any that fail several tests are counted under only one. The method's own check against measurements was made without these tests. PET-MAD gives forces in two ways, as the gradient of its energy and by a quicker direct prediction, which needn't agree with it. The glass alone was quenched with the gradient. The stacks, and the glasses in the method's own check against measurements, were quenched with the direct forces. On average, the middles of the stacks' films are 87% as dense as the glass. The optical permittivity is from r²SCAN in VASP.", "check_against_measurements": {"summary": "This method failed its check, against internal photoemission from one group on 12 channels and photoemission from seven groups on silicon. Between channels, a change in the insulator's conduction edge over the channel's valence edge was 0.68 eV off (root mean square), where 0.5 was allowed and predicting no change gives 0.70. A change of insulator was 0.69 eV off for electrons, against 0.64, and 0.87 for holes, against 0.92. Without silica, both were about twice as far off as predicting no change. Against internal photoemission, the conduction edges of insulators other than silica lay 0.5 eV too low on silicon, on average, and 0.5 eV too high on germanium. Barriers for holes were 0.7 eV too high on average, and Al₂O₃'s and HfO₂'s on silicon 0.9 to 2.3 eV too high. Nine of the alloy channels weren't compared, SiGe among them. The channel's gap, which the barrier for electrons subtracts, is unchecked, as are the density, the permittivity and the bonds.", "properties": {}}, "caveats": ["The potential feels no long-range field, and it sets where the ions near the interface end up, and so the interface's dipole. Melting eight pairs again in r²SCAN moved their mean barriers by up to 0.7 eV, and the standard errors leave that out.", "A stack has a gap if r²SCAN gives it over 0.3 eV at its one k-point. The others are averaged in, and the mean is unsound if they are the majority.", "By our own rule, a cell is partly crystallised if its cations' strongest Bragg peak is over half a perfect crystal's. Glassy ones have 0.15 to 0.4 of it, and some lie between.", "The hybrid's gaps of these glasses can miss those of real films by about 2 eV either way. Silica's is 9.9 eV against a measured 8.9 (Afanas'ev and Stesmans, 2000)."], "percent_of_stacks_with_a_gap": 100.0, "channel_gap_ev": 1.736, "values": {"electron_barrier_ev": 0.914, "hole_barrier_ev": 1.112, "insulator_gap_ev": 3.761, "density_g_cm3": 4.219, "optical_permittivity": 4.472}, "standard_errors_of_sampling": {"electron_barrier_ev": 0.113, "hole_barrier_ev": 0.118, "insulator_gap_ev": 0.09, "density_g_cm3": 0.014, "optical_permittivity": 0.037}, "standard_deviation_between_stacks_ev": 0.301, "with_the_glass_edges_from": {"r2scan": {"electron_barrier_ev": 0.553, "hole_barrier_ev": 0.455}, "hse06": {"electron_barrier_ev": 0.774, "hole_barrier_ev": 0.935}, "dielectric_dependent_pbe0_at_rest": {"electron_barrier_ev": 1.054, "hole_barrier_ev": 1.196}}, "tests_of_the_structures": {"stacks": {"calculated": 10, "passed": 10}, "cells_of_the_glass": {"calculated": 6, "passed": 6}}, "definitions": "The barrier for holes is the channel's valence edge less the insulator's, and that for electrons is the insulator's conduction edge less the channel's. By our own rule, the glass's valence edge passes over one filled level for every 20 anions, which in oxides usually puts it 0.2 to 0.7 eV under the highest, and with nitrogen can put it further. Its conduction edge passes over up to as many empty levels that are spread over fewer than ten atoms.", "run_times": ["r²SCAN and HSE06 on the channel's crystal in our DFT code (8 atoms): 41 s on 16 vCPUs (AMD EPYC).", "melt and quench of the insulator on the channel with PET-MAD, 10 runs (229 atoms): 680 to 1,162 s each on 16 vCPUs (AMD EPYC, Intel Xeon).", "r²SCAN relaxation of the stack in our DFT code, 10 runs (229 atoms): 217 to 605 s each on 16 vCPUs (AMD EPYC, Intel Xeon).", "melt, quench and vibrations of the glass with PET-MAD, on its energy's gradient, 6 runs (102 atoms): 3,028 to 4,503 s each on 4 vCPUs (AMD EPYC).", "r²SCAN relaxation of the glass in our DFT code, 6 runs (102 atoms): 154 to 413 s each on 16 vCPUs (AMD EPYC).", "levels of the glass in our DFT code, once with HSE06 and twice with dielectric-dependent PBE0, 6 runs (102 atoms): 283 to 352 s each on 16 vCPUs (AMD EPYC)."]}